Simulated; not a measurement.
{"formula": "C9H11Cl2NO2", "space_group": "C2/m", "property": "effective masses", "method": {"name": "r²SCAN+rVV10 without spin–orbit coupling or phonons, as the bare bands' conductivity masses, averaged over each edge's carriers at 300 K", "program": "The DFT code and BoltzTraP2 26.3.1"}, "notes": ["A carrier's mass is the harmonic mean over directions.", "The distance to the next band is the least at one k-point, among the states within 0.1 eV of the edge.", "A density-of-states mass gives the effective density of states at 300 K, and can lie under the conductivity mass where a band isn't parabolic.", "Coordinates of k are in the reciprocal axes of the conventional cell.", "The remaining notes are on the crystal's structure and ground state.", "In a crystal of molecules, the gap in r²SCAN+rVV10 was typically 35 to 45% narrower than by G₀W₀ in our tests."], "structure": {"cell": {"a": 12.607, "b": 8.686, "c": 8.846, "beta": 106.62}, "sites": [["C", "4i", 0.1622, 0, 0.0403], ["C", "4i", 0.2093, 0, 0.3203], ["C", "4i", 0.2884, 0, 0.0892], ["C", "8j", 0.0412, 0.3629, 0.7526], ["C", "8j", 0.1673, 0.3575, 0.807], ["C", "8j", 0.2187, 0.3572, 0.6672], ["H", "4i", 0.0412, 0, 0.1544], ["H", "8j", 0.0091, 0.3498, 0.8547], ["H", "8j", 0.0098, 0.2678, 0.6712], ["H", "8j", 0.1536, 0.3611, 0.5551], ["H", "8j", 0.1916, 0.2529, 0.8762], ["H", "8j", 0.2314, 0.246, 0.3291], ["O", "4i", 0.1029, 0, 0.9025], ["O", "4i", 0.5, 0, 0.3316], ["N", "4i", 0.1254, 0, 0.168], ["Cl", "4i", 0.1383, 0, 0.4704], ["Cl", "4i", 0.333, 0, 0.914]], "relaxed_in": "r²SCAN+rVV10", "starting_structure": "a measured one from the Crystallography Open Database"}, "values": {"electron_mass_mₑ": 6.8, "electron_masses_by_direction_mₑ": {"at 17° from the normal to the bc plane": 4.2, "along b": 7.9, "at 17° from c": 12}, "electron_density_of_states_mass_mₑ": 9.9, "effective_density_of_conduction_states_at_300_K_per_cm3": 7.8e+20, "conduction_bottom_at": "zone-boundary point k = (0.5, 0.5, −0.5)", "distance_to_the_next_conduction_band_eV": 0.0, "hole_mass_mₑ": 19, "hole_masses_by_direction_mₑ": {"at 2° from [101]": 10, "at 21° from c": 28, "along b": 42}, "hole_density_of_states_mass_mₑ": 15, "effective_density_of_valence_states_at_300_K_per_cm3": 1.4e+21, "valence_top_at": "near k = (0.06, 0.39, −0.04)", "distance_to_the_next_valence_band_eV": 0.0}, "ground_state": {"method": "r²SCAN+rVV10", "program": "dft", "energy_above_hull_meV_per_atom": 238, "magnetic_order": "none"}, "notes_on_the_results": {"notes": ["The remaining notes are on the crystal's structure and ground state.", "Its volume ends 8% smaller and its cell's c ends 7% shorter than in the measured structure from which it began. The calculation leaves out thermal and zero-point expansion."], "on_the_method": {"known_error": "We have no test on crystals of molecules or on bands as narrow as its electrons' and holes', whose masses depend strongly on the functional, and whose real carriers often hop as small polarons."}}, "run_times": {"this_property": ["r²SCAN+rVV10 single point with band energies, 6 runs (50 atoms, 24 k-points): from 7 s (bands at 1 k-point) to 37 s (bands at 320 k-points) on 16 vCPUs, summing to 2.4 min.", "BoltzTraP2, band interpolation and Boltzmann transport (50 atoms, 8 bands, 405 irreducible k-points): 4 s on 4 vCPUs (AMD EPYC).", "Together these used 39 vCPU-minutes."]}}